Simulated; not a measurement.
{"formula": "La4IrTeSe2", "space_group": "P2/m", "property": "plasma frequency and Fermi velocity", "method": {"name": "r²SCAN+rVV10", "program": "The DFT code and BoltzTraP2 26.3.1", "known_error": "In our tests on 28 metals, its plasma frequencies missed the measured ones by 13% in the median and were mostly too high, most of all in the magnets Fe and FeSn, at 1.7 and 2.6 times the measured."}, "notes": ["BoltzTraP2 interpolated the bands from 660 irreducible k-points. The sums over the Fermi surface are at 300 K, without spin–orbit coupling. The plasma frequency is Drude's, unscreened. All electrons are taken to have one mean free path λ, which isn't calculated. Correlations that make electrons heavier are left out."], "structure": {"cell": {"a": 7.63, "b": 4.264, "c": 7.756, "beta": 109.77}, "sites": [["La", "2m", 0.2629, 0, 0.7618], ["La", "2n", 0.2194, 0.5, 0.2112], ["Ir", "1a", 0, 0, 0], ["Te", "1f", 0, 0.5, 0.5], ["Se", "1e", 0.5, 0.5, 0], ["Se", "1g", 0.5, 0, 0.5]], "relaxed_in": "r²SCAN+rVV10", "starting_structure": "a calculated one from the Alexandria database"}, "values": {"plasma_frequency_eV": 2.31, "rms_fermi_velocity_1e5_m_per_s": 3.19, "resistivity_times_mean_free_path_1e-16_ohm_m2": 31.7, "lowest_plasma_frequency_eV": 1.72, "highest_plasma_frequency_eV": 2.85, "resistivity_times_mean_free_path_along_best_axis_1e-16_ohm_m2": 21.9, "resistivity_times_mean_free_path_along_worst_axis_1e-16_ohm_m2": 50.3}, "ground_state": {"method": "r²SCAN+rVV10", "program": "dft", "energy_above_hull_meV_per_atom": 53, "magnetic_order": "none"}, "notes_on_the_results": {"notes": ["The plasma frequency is 2.85 eV along b, 2.23 at 18° from the normal to the ab plane and 1.72 at 18° from a, with a root mean square of 2.31. On their own k-mesh, these sums have 0.60 states per eV and atom at the Fermi level.", "The resistivity times λ is 21.9 × 10⁻¹⁶ Ω m² along b, 34.5 at 6° from the normal to the ab plane and 50.3 at 6° from a, with a harmonic mean of 31.7."]}, "run_times": {"this_property": ["r²SCAN+rVV10 single point with band energies, 5 runs (8 atoms, 200 k-points): from 13 s (bands at 100 k-points) to 21 s (bands at 660 k-points) on 16 vCPUs (AMD EPYC), summing to 81 s.", "BoltzTraP2, band interpolation and Boltzmann transport, 3 runs (8 atoms, 4 bands): from 2 s (100 irreducible k-points) to 3 s (660 irreducible k-points) on 4 vCPUs (AMD EPYC), summing to 7 s.", "Together these used 22 vCPU-minutes."]}}